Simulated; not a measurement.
{"material": "amorphous SiO₂/largely crystalline HfO₂ with an oxide layer of 50% Gd and 50% La", "family": "dipole layers between amorphous silica and largely crystalline hafnia", "design": {"dopant": "La", "codopant": "Gd", "share": 50}, "added_cations_1e14_per_cm2": {"Gd": 3.63, "La": 3.63}, "method": "Learned potentials made this structure. NEP89 quenched the two films, and PET-MAD relaxed them, and then, with every mass set to 25 u, melted the middle of the stack at 5000 K, held it at 3200 K for 4.5 ps, cooled it to 1400 K in 9 ps and then to 100 K, and relaxed it. r²SCAN in VASP at 420 eV (PAW, Γ point, dipole correction) then relaxed it for up to 12 steps, towards 0.12 eV/Å. Atoms tagged 0 stayed where the potentials put them, and those tagged 2 moved as one body. A threshold shift is the vacuum step of a blank, which is the same stack with a layer of HfO₂, less this stack's. The learned potential is poor for open 4f shells, so it melted Y in place of Gd, and only the DFT relaxation tells the two apart. There Gd is trivalent, with its 4f electrons held in the core, so their levels are left out of the gap. Our DFT code has no PAW file of Eu, Gd or Yb with 4f in the core, so VASP calculated these cells. The undoped ones are our DFT code's.", "check_against_measurements": "This method missed its check: for six elements, differences between mean shifts were 0.32 V off, where 0.25 was allowed and predicting no change gives 0.44. That supports a large change's direction, and not its size. The other quantities are unchecked. Measured with Gd alone, in other stacks: about −0.35 V from a cap of unknown dose, though +0.11 V without the gate's silicon overlayer (Caraveo-Frescas et al., Applied Physics Letters, 2012).", "limits": "There is no silicon channel, gate metal or fixed charge, and the layer was put at the interface by hand. The potentials have no explicit long-range electrostatics. PET-MAD's energies favour large dipoles more than r²SCAN's do, so it probably exaggerates differences between layers. The slab's free faces can set its gap. The melt's height is fixed by an assumed volume for each oxide, which the added thickness mostly repeats.", "note": "This is one small glass. Its step scatters from glass to glass by 0.6 to 1.2 V, depending on the layer, so only the mean of many is a prediction. A state's shares are of its weight inside VASP's PAW spheres, and another division would give other shares.", "zero_of_the_shifts": "The blank only adds HfO₂ to HfO₂, which should shift nothing, yet its vacuum step lies 0.26 ± 0.05 V from that of the stack with no layer, for an unknown cause. So the zero of these shifts is unsure by about that much, and those from the blank were mostly more negative than the measured ones.", "threshold_shift_of_all_cells_V": {"mean": -0.617, "standard_error": 0.077, "cells": 128, "mean_from_the_stack_with_no_layer": -0.352}, "r2SCAN": {"vacuum_step_hafnia_less_silica_eV": -1.228, "slab_gap_eV": 4.522, "highest_filled_state_shares": {"O": 0.92, "Si": 0.01, "Hf": 0.02, "La": 0.01, "Gd": 0.05}, "lowest_empty_state_shares": {"O": 0.15, "Si": 0.0, "Hf": 0.85, "La": 0.0, "Gd": 0.0}, "threshold_shift_V": 0.494, "largest_force_left_eV_per_angstrom": 0.159, "dopants": {"Gd": {"effective_coordination_number": 5.36, "oxygen_bond_angstrom": 2.276, "share_of_its_oxygens_on_Si": 0.52, "share_of_its_oxygens_on_Hf": 0.38}, "La": {"effective_coordination_number": 4.72, "oxygen_bond_angstrom": 2.409, "share_of_its_oxygens_on_Si": 0.5, "share_of_its_oxygens_on_Hf": 0.5}}, "Si_O_Si_bridges": 39, "oxygens_on_one_Si": 18, "O_O_bonds": 0}, "structure_from_the_learned_potentials": {"cell_angstrom": [10.5, 10.5, 29.0], "elements": "O O Si O O O O O O O Si O O O Si Si O O Si Si O O Si Si O O Si O Si Si O Si Si Si Si Si O Si Si O Si O Si O O O O O Si O O O O O O Si O O O O O O O Si O O Si O O O O O O Hf Hf Hf O O O Hf O O O O O Hf O O O Hf Hf Hf O O O Hf O O O O O Hf O O O O O O O Hf O O O O Hf O Hf O O Hf Hf O O O Hf O O O O O Hf O Hf Hf Hf Hf O Hf O O O Hf O Hf O La Gd La O La La Gd O O O O Gd O O Gd O O O O", "tags": "10100010110100101111011010000011100011111111101011110000100000100001011122112221211122111112122221211212212122121111121221112222222111121112222111111111111111111111", "positions_angstrom": [[8.588, 8.83, 9.977], [10.096, 2.97, 6.004], [9.282, 9.096, 11.43], [10.276, 7.886, 8.127], [8.275, 9.634, 7.484], [0.673, 5.413, 7.246], [0.457, 10.264, 15.118], [6.567, 9.819, 5.339], [0.149, 4.363, 10.685], [3.591, 4.112, 16.39], [7.968, 6.648, 6.353], [1.026, 1.998, 12.05], [10.433, 0.871, 7.549], [6.603, 4.826, 8.345], [7.333, 1.702, 16.392], [10.237, 1.318, 5.994], [8.126, 8.81, 12.61], [1.378, 6.42, 9.696], [2.626, 1.626, 12.263], [1.512, 5.141, 10.684], [8.426, 7.992, 5.497], [0.157, 6.849, 14.353], [9.933, 1.684, 11.995], [3.906, 7.888, 7.903], [2.749, 4.125, 10.248], [9.047, 0.356, 5.37], [1.273, 0.52, 8.38], [5.052, 3.951, 6.524], [8.095, 9.594, 5.871], [8.754, 8.41, 8.436], [9.273, 2.183, 13.387], [5.06, 7.621, 10.736], [3.072, 2.592, 9.586], [2.573, 0.771, 5.84], [4.541, 2.48, 6.974], [5.128, 10.182, 6.004], [3.914, 6.809, 11.491], [1.543, 6.576, 13.619], [6.579, 9.459, 12.877], [5.721, 4.627, 13.967], [6.59, 5.098, 9.985], [2.653, 0.067, 12.743], [2.25, 4.974, 15.972], [3.397, 1.621, 10.82], [4.686, 7.547, 16.387], [2.347, 10.496, 7.275], [5.624, 8.793, 11.717], [4.578, 6.407, 7.754], [9.332, 3.8, 9.989], [6.264, 6.691, 10.204], [8.155, 4.829, 10.352], [9.081, 2.41, 10.779], [7.896, 7.128, 7.922], [5.435, 1.147, 6.686], [3.135, 2.264, 6.178], [9.962, 4.317, 6.966], [0.091, 8.236, 11.69], [4.354, 2.448, 8.581], [2.32, 7.533, 7.664], [6.473, 6.124, 5.996], [8.878, 5.3, 6.243], [1.109, 0.936, 5.159], [4.191, 8.358, 9.478], [0.96, 6.769, 8.14], [9.624, 3.639, 8.413], [4.681, 8.892, 6.889], [5.628, 5.337, 7.147], [1.745, 2.056, 8.846], [3.78, 10.468, 5.08], [6.299, 8.969, 14.421], [6.578, 0.55, 12.746], [1.28, 10.028, 9.623], [5.737, 5.553, 21.909], [6.992, 2.051, 23.491], [8.555, 3.787, 18.665], [5.943, 1.994, 19.835], [8.46, 5.555, 22.096], [5.738, 2.052, 21.908], [5.7, 0.302, 23.865], [3.388, 7.371, 18.217], [5.698, 7.308, 23.865], [9.592, 8.946, 18.128], [0.973, 4.019, 15.856], [2.17, 9.048, 17.989], [0.445, 3.804, 23.857], [9.576, 7.304, 22.384], [2.618, 5.653, 14.498], [8.017, 7.221, 16.338], [4.627, 7.32, 20.194], [3.266, 0.285, 18.402], [8.606, 0.214, 18.496], [6.994, 9.05, 23.491], [7.176, 0.317, 19.992], [3.212, 2.054, 22.105], [5.741, 9.048, 21.907], [9.575, 3.803, 22.383], [0.446, 0.303, 23.858], [9.811, 7.194, 20.213], [8.462, 9.052, 22.097], [4.591, 3.754, 20.209], [7.012, 9.438, 17.87], [4.324, 7.306, 22.395], [3.348, 2.758, 13.128], [8.142, 7.302, 23.914], [2.887, 3.804, 23.917], [7.1, 7.332, 19.669], [5.699, 3.806, 23.866], [9.833, 3.766, 20.256], [8.14, 3.804, 23.909], [1.737, 9.052, 23.49], [7.129, 3.727, 20.067], [0.445, 7.303, 23.858], [1.965, 7.002, 19.671], [9.829, 2.143, 18.184], [5.9, 5.549, 19.793], [4.605, 0.311, 20.237], [0.766, 2.034, 19.681], [0.488, 5.548, 21.901], [9.76, 5.46, 18.26], [1.738, 5.551, 23.489], [6.994, 5.554, 23.49], [1.831, 3.917, 19.592], [1.927, 0.392, 19.926], [2.142, 6.139, 17.109], [9.575, 0.304, 22.385], [3.21, 9.056, 22.105], [2.886, 0.304, 23.92], [3.211, 5.555, 22.103], [0.485, 2.051, 21.903], [8.141, 0.302, 23.912], [4.326, 0.304, 22.396], [9.853, 0.387, 20.132], [8.541, 7.147, 18.257], [0.613, 5.583, 19.819], [5.975, 9.085, 19.796], [4.327, 3.806, 22.394], [9.66, 0.137, 11.7], [5.566, 9.44, 16.335], [7.27, 2.076, 18.04], [0.487, 9.049, 21.903], [8.458, 2.053, 22.096], [1.739, 2.053, 23.489], [2.884, 7.304, 23.918], [3.441, 3.595, 18.37], [2.3, 7.982, 13.367], [9.244, 8.584, 14.956], [2.121, 8.786, 11.209], [5.865, 5.589, 16.048], [7.805, 3.056, 15.656], [10.428, 2.069, 15.588], [6.895, 2.703, 13.235], [0.749, 8.968, 19.689], [7.202, 5.294, 18.102], [4.53, 5.498, 18.322], [4.63, 1.979, 18.292], [5.716, 4.229, 11.038], [4.09, 4.768, 12.549], [8.597, 0.622, 16.4], [1.705, 5.643, 12.218], [2.42, 9.665, 14.747], [6.092, 0.944, 15.787], [4.627, 9.136, 18.334], [3.778, 10.367, 16.272], [2.081, 1.975, 17.968]]}, "structure_after_r2SCAN": {"cell_angstrom": [10.5, 10.5, 29.0], "elements": "O O Si O O O O O O O Si O O O Si Si O O Si Si O O Si Si O O Si O Si Si O Si Si Si Si Si O Si Si O Si O Si O O O O O Si O O O O O O Si O O O O O O O Si O O Si O O O O O O Hf Hf Hf O O O Hf O O O O O Hf O O O Hf Hf Hf O O O Hf O O O O O Hf O O O O O O O Hf O O O O Hf O Hf O O Hf Hf O O O Hf O O O O O Hf O Hf Hf Hf Hf O Hf O O O Hf O Hf O La Gd La O La La Gd O O O O Gd O O Gd O O O O", "tags": "10100010110100101111011010000011100011111111101011110000100000100001011122112221211122111112122221211212212122121111121221112222222111121112222111111111111111111111", "positions_angstrom": [[8.571, 8.813, 9.967], [10.096, 2.97, 6.004], [9.338, 8.932, 11.398], [10.276, 7.886, 8.127], [8.275, 9.634, 7.484], [0.673, 5.413, 7.246], [0.414, 10.166, 14.994], [6.567, 9.819, 5.339], [0.106, 4.271, 10.717], [3.586, 3.836, 16.112], [7.968, 6.648, 6.353], [1.043, 1.854, 12.086], [10.433, 0.871, 7.549], [6.603, 4.826, 8.345], [7.318, 1.516, 16.121], [10.237, 1.318, 5.994], [8.164, 8.612, 12.538], [1.362, 6.331, 9.669], [2.646, 1.47, 12.27], [1.466, 5.06, 10.666], [8.426, 7.992, 5.497], [0.261, 6.885, 14.373], [9.963, 1.516, 11.902], [3.906, 7.888, 7.903], [2.718, 4.046, 10.267], [9.047, 0.356, 5.37], [1.273, 0.52, 8.38], [5.052, 3.951, 6.524], [8.095, 9.594, 5.871], [8.754, 8.41, 8.436], [9.188, 2.102, 13.199], [5.062, 7.486, 10.682], [3.078, 2.536, 9.595], [2.573, 0.771, 5.84], [4.541, 2.48, 6.974], [5.128, 10.182, 6.004], [3.866, 6.672, 11.343], [1.571, 6.502, 13.552], [6.636, 9.296, 12.747], [5.762, 4.515, 13.797], [6.573, 4.953, 9.984], [2.685, -0.08, 12.764], [2.261, 4.731, 15.768], [3.38, 1.51, 10.795], [4.554, 7.443, 16.079], [2.347, 10.496, 7.275], [5.607, 8.635, 11.678], [4.578, 6.407, 7.754], [9.342, 3.646, 9.981], [6.298, 6.548, 10.248], [8.092, 4.553, 10.418], [9.22, 2.155, 10.586], [7.896, 7.128, 7.922], [5.435, 1.147, 6.686], [3.135, 2.264, 6.178], [9.962, 4.317, 6.966], [0.13, 8.029, 11.554], [4.354, 2.448, 8.581], [2.32, 7.533, 7.664], [6.473, 6.124, 5.996], [8.878, 5.3, 6.243], [1.109, 0.936, 5.159], [4.235, 8.327, 9.46], [0.96, 6.769, 8.14], [9.624, 3.639, 8.413], [4.681, 8.892, 6.889], [5.628, 5.337, 7.147], [1.744, 2.047, 8.84], [3.78, 10.468, 5.08], [6.354, 8.814, 14.286], [6.669, 0.373, 12.548], [1.258, 10.019, 9.608], [5.751, 5.302, 21.543], [7.006, 1.8, 23.124], [8.565, 3.53, 18.329], [5.956, 1.761, 19.51], [8.474, 5.304, 21.729], [5.752, 1.8, 21.542], [5.714, 0.051, 23.499], [3.413, 7.133, 17.966], [5.712, 7.056, 23.498], [9.498, 8.7, 17.758], [0.967, 3.852, 15.496], [2.171, 8.802, 17.549], [0.459, 3.552, 23.491], [9.59, 7.052, 22.017], [2.673, 5.596, 14.423], [7.915, 7.002, 16.123], [4.63, 7.066, 19.854], [3.281, 0.091, 18.114], [8.576, -0.005, 18.193], [7.008, 8.798, 23.124], [7.181, 0.077, 19.713], [3.226, 1.803, 21.738], [5.754, 8.797, 21.541], [9.588, 3.552, 22.016], [0.46, 0.051, 23.491], [9.807, 6.907, 19.838], [8.476, 8.801, 21.73], [4.612, 3.548, 19.868], [6.927, 9.339, 17.557], [4.338, 7.055, 22.029], [3.38, 2.62, 13.101], [8.155, 7.05, 23.547], [2.9, 3.552, 23.551], [7.086, 7.135, 19.323], [5.712, 3.554, 23.499], [9.844, 3.522, 19.903], [8.153, 3.552, 23.543], [1.751, 8.801, 23.124], [7.141, 3.474, 19.734], [0.458, 7.052, 23.491], [1.973, 6.82, 19.402], [9.819, 1.888, 17.866], [5.924, 5.303, 19.462], [4.609, 0.086, 19.906], [0.763, 1.803, 19.35], [0.502, 5.296, 21.535], [9.797, 5.17, 17.913], [1.752, 5.3, 23.123], [7.007, 5.302, 23.124], [1.851, 3.662, 19.339], [1.905, 0.15, 19.584], [2.117, 5.709, 17.081], [9.589, 0.053, 22.018], [3.224, 8.804, 21.738], [2.899, 0.053, 23.553], [3.224, 5.304, 21.737], [0.498, 1.8, 21.536], [8.155, 0.051, 23.546], [4.34, 0.053, 22.03], [9.841, 0.15, 19.791], [8.562, 6.822, 17.996], [0.678, 5.333, 19.436], [5.977, 8.874, 19.471], [4.34, 3.554, 22.027], [9.767, -0.06, 11.762], [5.52, 9.316, 16.081], [7.26, 1.798, 17.779], [0.501, 8.797, 21.536], [8.472, 1.801, 21.73], [1.753, 1.802, 23.123], [2.898, 7.052, 23.552], [3.439, 3.384, 18.073], [2.39, 7.844, 13.224], [9.18, 8.536, 14.93], [2.183, 8.721, 11.144], [5.934, 5.535, 15.776], [7.847, 2.923, 15.535], [10.389, 1.933, 15.291], [6.823, 2.538, 13.059], [0.726, 8.732, 19.293], [7.252, 5.073, 17.842], [4.591, 5.296, 17.977], [4.622, 1.768, 18.002], [5.631, 4.052, 10.936], [4.04, 4.646, 12.457], [8.543, 0.4, 16.097], [1.656, 5.525, 12.205], [2.339, 9.352, 14.802], [6.073, 0.841, 15.435], [4.582, 8.909, 18.074], [3.807, 10.321, 16.08], [2.082, 1.78, 17.688]]}, "run_times": ["melt and quench of 2 cells with the learned potential PET-MAD, 64 runs (164 atoms): 2,233 to 5,214 s each on 4 vCPUs (AMD EPYC, Intel Xeon).", "r²SCAN relaxation in VASP, 128 runs (164 atoms): 1,324 to 6,794 s each on 16 vCPUs (AMD EPYC, Intel Xeon).", "HSE06 single point in VASP, 4 runs (164 atoms): 1,535 to 2,508 s each on 16 vCPUs (AMD EPYC)."]}